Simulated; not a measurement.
{"formula": "Rb2S2", "space_group": "Immm", "property": "large polarons", "method": {"name": "r²SCAN+rVV10, by Fröhlich's model and Feynman's solution of it, from the band masses, the Born charges and the vibrations at Γ, with the response to a field in r²SCAN", "program": "dft", "known_error": "In our tests on six simple semiconductors and halides, the electrons' coupling lay within 20% of the value that follows from measurements in five (listed by Devreese, arXiv:cond-mat/0004497) and was half of it in CuCl (whose measured phonon we took from memory), and holes, edges of d or f bands and compounds of Pb, Bi or Po weren't tested."}, "notes": ["Masses are in electron masses, at the polar phonons' energy from each band edge, and α is the Fröhlich coupling. The model leaves out short-range forces, which can trap a carrier whatever its α.", "Here k is in the reciprocal vectors of the cell that is given.", "The remaining notes are on the crystal's structure and ground state.", "A real form can lie above another if it is made at high pressure or temperature. DFT can also misrank two forms, as r²SCAN puts rutile above anatase, and hcp Co above bcc.", "The gap in r²SCAN+rVV10 is typically 20 to 30% too narrow, by our tests."], "structure": {"cell": {"a": 4.942, "b": 6.856, "c": 8.585}, "sites": [["Rb", "4i", 0, 0, 0.2729], ["S", "4g", 0, 0.3453, 0]], "relaxed_in": "r²SCAN+rVV10", "starting_structure": "a calculated one from the Materials Project"}, "values": {"electron_frohlich_coupling": 3.02, "electron_polaron_binding_meV": 69, "electron_polaron_mass_m_e": 1.3, "hole_frohlich_coupling": 5.23, "hole_polaron_binding_meV": 124, "hole_polaron_mass_m_e": 10, "mean_longitudinal_polar_phonon_meV": 22}, "ground_state": {"method": "r²SCAN+rVV10", "program": "dft", "energy_above_hull_meV_per_atom": 15, "magnetic_order": "none"}, "notes_on_the_results": {"notes": ["ε∞ is 2.78 and ε₀ is 4.62, and 1/ε∞ − 1/ε₀, as a mean over directions, is 0.143. The longitudinal polar modes that screen most lie at about 22 meV.", "Electrons, at a point near k = (0, 0.5, 0): the conductivity mass is 0.67, and α uses ⟨√m⟩² = 0.71. Summed over the polar modes, α is 3.02, and with a mean phonon of 22 meV the length √(ħ/2mω) is 15.7 Å. The polaron is bound by 69.2 meV, and its mass is 1.3.", "Holes, at the zone-boundary point k = (0, 0, 1): the conductivity mass is 2.1, and α uses ⟨√m⟩² = 2.1. Summed over the polar modes, α is 5.23, and with a mean phonon of 22 meV the length √(ħ/2mω) is 9.0 Å. The polaron is bound by 124 meV, and its mass is 10. Another valley at Γ, 0.13 eV further from the gap, is left out.", "The remaining notes are on the crystal's structure and ground state.", "The crystal lies 15 meV per atom above another structure of this formula, one built by analogy with a form of RbTe, in space group Pbam."]}, "run_times": {"this_property": ["r²SCAN+rVV10 finite-difference Γ-point phonons with their ground state (4 atoms, 96 k-points): 25 s on 16 vCPUs (Intel Xeon).", "r²SCAN DFPT permittivity and Born charges with their ground state (4 atoms, 96 k-points, further k-points of its own for the field's response): 15 s on 4 vCPUs (AMD EPYC).", "r²SCAN+rVV10 single point with band energies, 5 runs (4 atoms, 72 k-points): from 5 s (bands at 4 k-points) to 9 s (bands at 98 k-points) on 4 vCPUs (Intel Xeon), summing to 36 s.", "Together these used 10 vCPU-minutes."]}}